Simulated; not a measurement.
{"formula": "Na2PuSnSe4", "space_group": "P2/m", "property": "band gap", "method": {"name": "HSE06, without phonons or spin–orbit coupling", "program": "dft", "known_error": "In our tests HSE06 left no gap in two magnets that are measured to have one of about 1 eV or more."}, "notes": ["The calculation keeps the crystal's symmetry, so it could miss a gap that needs orbitals or charges to order, or atoms to pair.", "The remaining notes are on the crystal's structure and ground state.", "A partly filled 5f shell has several states in r²SCAN, and a calculation can end in one that is up to 0.1 eV per atom above the lowest, with another gap and another ranking of the magnetic orders.", "r²SCAN puts the filled 5f levels of plutonium too high and the empty ones too low, which can close a gap.", "r²SCAN+rVV10 can give a metal moments that are too large, or that the real one lacks, and can choose the wrong order."], "caution": "The crystal's structure or ground state is in some doubt; see the notes after the results.", "structure": {"cell": {"a": 7.228, "b": 4.161, "c": 7.241, "beta": 109.22}, "sites": [["Na", "1a", 0, 0, 0], ["Na", "1f", 0, 0.5, 0.5], ["Pu", "1e", 0.5, 0.5, 0], ["Sn", "1g", 0.5, 0, 0.5], ["Se", "2m", 0.2654, 0, 0.7509], ["Se", "2n", 0.2672, 0.5, 0.2569]], "relaxed_in": "r²SCAN+rVV10", "starting_structure": "a calculated one from the Alexandria database"}, "values": {"band_gap_eV": 0.0}, "ground_state": {"method": "r²SCAN+rVV10", "program": "dft", "energy_above_hull_meV_per_atom": 26, "band_gap_eV": 0.0, "band_gap_with_spin_orbit_eV": 0.0, "magnetic_order": "antiferromagnetic"}, "notes_on_the_results": {"notes": ["The remaining notes are on the crystal's structure and ground state.", "The ground state's moments on plutonium are the spins alone, without the orbital moments that spin–orbit coupling brings. The real moments on plutonium, and their order, may be quite different, or they may vanish.", "Spin–orbit coupling takes the ground state's density of states at the Fermi level from 0.29 to 0.65 per eV per atom. So large a change may come from a sharp peak, and is then unreliable."]}, "run_times": {"this_property": ["HSE06 single point with band energies, 4 runs (16 atoms, 48 k-points, bands at 7 k-points, spin-polarised): 9.8 to 35 min each on 32 vCPUs (Intel Xeon), summing to 67 min.", "PBEsol+U single point, 4 runs (16 atoms, 6 k-points, spin-polarised): 11 to 63 s each on 4 vCPUs (Intel Xeon), summing to 2.0 min.", "PBEsol+U search for the lowest filling of the orbitals (16 atoms, 6 k-points, spin-polarised, light settings): 1.8 min on 4 vCPUs (Intel Xeon).", "Together these used 36 vCPU-hours."]}}